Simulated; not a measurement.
{"formula": "Gd2O2Te", "space_group": "I4/mmm", "property": "lattice thermal conductivity", "of": {"temperature_K": 600}, "method": {"name": "the phonons' Boltzmann equation with three-phonon, four-phonon and isotope scattering but none by spins, and wave-like tunnelling between branches, on forces from r²SCAN", "program": "The DFT code, phono3py 4.13 and FourPhonon 1.3, with our own scripts for the force constants", "known_error": "In our test of r²SCAN near 300 K on 7 crystals with such strongly damped phonons, it was typically a factor of 1.4 from the measured value, and mostly too low. None of those was a metal or a magnet, or held hydrogen."}, "notes": ["The conductivity is a mean over directions, for the perfect lattice as it is at 0 K, whether or not that survives to this temperature.", "The force constants were fitted to the forces in 62 randomly displaced supercells, with Born charges found by perturbation theory with PBEsol, on the crystal as relaxed in that.", "The strongest bonds set the cubic forces' share, which says little of a loosely held atom.", "The carriers' medians are weighted by the heat that each mode carries, and that of the free path needn't be the product of the other two. These medians follow whichever modes still carry the heat, so more scattering can raise them.", "The carriers' speed along a direction is only its part that way, and the figures that name no direction are of the mean.", "Branches are counted from the lowest at each wavevector.", "The phonons' mesh has 2,890 wavevectors, and a listed mode's share of the heat is that of all its equivalent wavevectors together. The modes nearest Γ also stand for the longer waves that the mesh misses, so their shares, and those of the lowest frequencies, depend on the mesh. The four-phonon rates are sampled at random, so the lifetime and share of a mode that is scattered mostly that way can be far off.", "Tunnelling between branches is in the conductivity, and is left out of the shares of the heat and of the medians.", "The heat capacity and the diffusivity too are the vibrations' alone.", "Wavevectors q are in the reciprocal axes of the conventional cell.", "The values leave out spin–orbit coupling.", "The remaining notes are on the crystal's structure and ground state.", "The gap in r²SCAN is typically 20 to 30% too narrow, by our tests.", "r²SCAN can choose the wrong magnetic order, or give one to a crystal that really has none."], "caution": "Some of these results are doubtful; see the notes after them.", "structure": {"cell": {"a": 3.963, "c": 12.617}, "sites": [["Gd", "4e", 0, 0, 0.3388], ["O", "4d", 0, 0.5, 0.25], ["Te", "2a", 0, 0, 0]], "relaxed_in": "r²SCAN", "starting_structure": "a measured one from the Crystallography Open Database"}, "values": {"conductivity_W_per_m_K": 2.5, "conductivity_by_axis_W_per_m_K": {"a": 3.3, "b": 3.3, "c": 0.93}, "isotopically_pure_conductivity_W_per_m_K": 2.5, "conductivity_in_100_nm_grains_W_per_m_K": 2.2, "conductivity_by_axis_within_one_100_nm_grain_W_per_m_K": {"a": 3.0, "b": 3.0, "c": 0.74}, "frequency_below_which_heat_is_carried_in_100_nm_grains_cm-1": {"50%": 107, "90%": 421}, "percent_of_heat_by_the_lowest_three_branches_in_100_nm_grains": 40, "lattice_thermal_diffusivity_mm2_per_s": 1.2, "isochoric_heat_capacity_MJ_per_m3_K": 2.01, "heat_carriers": {"median_free_path_nm": 2.6, "median_speed_km_per_s": 2.4, "median_lifetime_ps": 1.3, "percent_of_heat_capacity_that_carries_half_the_heat": 12}, "heat_carriers_along_the_best_direction": {"median_speed_km_per_s": 1.9, "median_lifetime_ps": 1.2, "percent_of_heat_capacity_that_carries_half_the_heat": 7.8}, "heat_carriers_along_the_worst_direction": {"median_speed_km_per_s": 1.8, "median_lifetime_ps": 4.3, "percent_of_heat_capacity_that_carries_half_the_heat": 0.34}, "frequency_below_which_heat_is_carried_cm-1": {"50%": 91, "90%": 413}, "percent_of_heat_by_frequency_cm-1": {"0 to 50": 30, "50 to 100": 24, "100 to 150": 10, "150 to 200": 5, "200 to 250": 0, "250 to 300": 0, "300 to 350": 5, "350 to 400": 14, "400 to 450": 7, "450 to 500": 3, "over 500": 3}, "percent_of_heat_by_branch": {"1": 11, "2": 20, "3": 15, "4": 5, "5": 4, "6": 2, "7 to 15": 43}, "modes_that_carry_the_most_heat": [{"branch": 3, "at": "q = (1/17, 0, 0)", "equivalent_wavevectors": 4, "frequency_cm-1": 24, "speed_km_per_s": 4.7, "lifetime_ps": 38, "percent_of_heat": 4.1}, {"branch": 2, "at": "q = (1/17, 0, 1/5)", "equivalent_wavevectors": 8, "frequency_cm-1": 19, "speed_km_per_s": 2.6, "lifetime_ps": 41, "percent_of_heat": 2.3}, {"branch": 3, "at": "q = (0, 0, 1/5)", "equivalent_wavevectors": 2, "frequency_cm-1": 20, "speed_km_per_s": 3.8, "lifetime_ps": 40, "percent_of_heat": 1.6}, {"branch": 2, "at": "q = (1/17, 0, 0)", "equivalent_wavevectors": 4, "frequency_cm-1": 14, "speed_km_per_s": 2.7, "lifetime_ps": 37, "percent_of_heat": 1.3}, {"branch": 3, "at": "q = (1/17, 1/17, 0)", "equivalent_wavevectors": 4, "frequency_cm-1": 32, "speed_km_per_s": 4.2, "lifetime_ps": 17, "percent_of_heat": 1.3}, {"branch": 3, "at": "q = (1/17, 0, 1/5)", "equivalent_wavevectors": 8, "frequency_cm-1": 28, "speed_km_per_s": 3.9, "lifetime_ps": 7.9, "percent_of_heat": 1.0}, {"branch": 2, "at": "q = (1/17, 1/17, 0)", "equivalent_wavevectors": 4, "frequency_cm-1": 21, "speed_km_per_s": 2.9, "lifetime_ps": 29, "percent_of_heat": 1.0}, {"branch": 2, "at": "q = (2/17, 1/17, 2/5)", "equivalent_wavevectors": 16, "frequency_cm-1": 37, "speed_km_per_s": 2.4, "lifetime_ps": 13, "percent_of_heat": 0.9}], "heat_capacity_weighted_anharmonic_linewidth_percent_of_frequency": 4.7, "cubic_forces_at_classical_thermal_displacements_percent_of_harmonic": 21, "four_phonon_percent_of_heat_carrying_phonons_scattering": 17, "tunnelling_percent_of_conductivity": 8}, "ground_state": {"method": "r²SCAN", "program": "dft", "energy_above_hull_meV_per_atom": 0, "magnetic_order": "antiferromagnetic"}, "notes_on_the_results": {"notes": ["The forces are those of the antiferromagnetic state that was calculated, at 0 K. Its spins then have less symmetry than the crystal, so the fit averages the force constants over their domains, and misses the harmonic forces by 1.4%. Heat that the spins carry is left out, and so is their scattering of phonons. That scattering would lower the lattice's part, above all where the spins are disordered. In our test at 300 K, MnF₂, MnO and MnTe, and NiO and Fe₂O₃ with a U, came out at 0.7 to 1.4 times their measured conductivities, but Cr₂O₃ at 3.4 times.", "The conductivity would be 26% higher without four-phonon scattering, and 6% lower in the relaxation-time approximation.", "Our own correction for the longest sound waves, which phono3py's mesh samples poorly, gives 5% of the conductivity.", "The grains' walls are taken to scatter every phonon. The conductivity in grains includes 0.19 W/(m K) of tunnelling, which was calculated again with the walls' scattering added to the modes' widths. The values by axis within one grain include tunnelling.", "Tunnelling isn't calculated again for the mean values without four-phonon scattering and with one isotope of each element, but is held at 0.19 W/(m K).", "By the fitted force constants, the lowest optical mode at Γ is 66 cm⁻¹, moving the atoms mostly perpendicular to c, with 73% of its kinetic energy on Te and 26% on Gd; and the lowest mode of the waves that double the cell, at q = (1/2, 0, 1/2), is 12 cm⁻¹, moving the atoms mostly perpendicular to c, with 100% of its kinetic energy on Te. Under 40 cm⁻¹ the fit can be off by tens of cm⁻¹, and can hide a weak instability. A mode can be low because its atoms are heavy, so these shares needn't show which atom is held most loosely.", "At 600 K its phonons are strongly damped. Heat then also shifts their frequencies, which is left out, and can change the value by a third or more.", "A separate calculation of its harmonic spectrum, by frozen waves, found no imaginary mode at its own wavevectors.", "The remaining notes are on the crystal's structure and ground state.", "In rougher runs, whose k-points may differ, another magnetic order lies only 0.4 meV per Gd above the one that is given, and has a gap in r²SCAN that is about 0.3 eV narrower."]}, "run_times": {"this_property": ["Drawing of randomly displaced supercells: 1 s on 4 vCPUs (Intel Xeon).", "r²SCAN single point, 66 runs (spin-polarised): from 13 s (30 atoms, 2×2×2 k-mesh) to 69 s (50 atoms, 16 k-points) on 16 vCPUs (AMD EPYC), summing to 35 min.", "PBEsol single point, 2 runs (10 atoms, spin-polarised): 8 s (48 k-points) and 18 s (200 k-points) on 4 vCPUs (AMD EPYC).", "PBEsol relaxation (10 atoms, 48 k-points, spin-polarised, 6 steps): 15 s on 4 vCPUs (AMD EPYC).", "PBEsol single point with band energies (10 atoms, 200 k-points, bands at 63 k-points, spin-polarised): 11 s on 16 vCPUs (AMD EPYC).", "PBEsol single point with band energies (10 atoms, 200 k-points, bands at 22 k-points, spin-polarised): 18 s on 4 vCPUs (AMD EPYC).", "PBEsol DFPT permittivity and Born charges with their ground state (10 atoms, 144 k-points, 1,600-point k-mesh for the field's response in a reduced basis, spin-polarised): 5.8 min on 16 vCPUs (AMD EPYC).", "phono3py and FourPhonon, phonon Boltzmann transport with three-phonon scattering and randomly sampled four-phonon processes, after a fit of force constants to given forces (5 atoms, 2,890 three-phonon q-points): 4.2 min on 16 vCPUs (Intel Xeon).", "Together these used 12 vCPU-hours."]}}